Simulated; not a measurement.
{"formula": "ScHf2Sn", "space_group": "Cmcm", "property": "Mössbauer parameters", "of": {"nucleus": "119Sn"}, "method": {"name": "r²SCAN", "program": "dft", "known_error": "In our tests its isomer shifts missed 27 measured ones by 0.12 mm/s on average, and its splittings were typically a quarter off, and too large for tin(II)."}, "notes": ["The parameters are for atoms at rest. Velocities are for the γ ray of 23.87 keV. The splitting has the sign of eQVzz, for the excited level's tabulated quadrupole moment Q of −132 mb (Stone, IAEA, INDC(NDS)-0833, 2021).", "The isomer shift is against CaSnO₃ or SnO₂, from the density at the nucleus by a straight line that is fitted to the measured shifts of 27 sites. How well it ranks similar crystals hasn't been tested.", "Spin–orbit coupling is left out, which can move the gradients at and beside Hf and Sn. In our tests it moved some heavy elements' by next to nothing, and Bi's in Bi₂Se₃ by over half."], "structure": {"cell": {"a": 4.276, "b": 20.401, "c": 4.282}, "sites": [["Sc", "4c", 0, 0.1885, 0.25], ["Hf", "4c", 0, 0.553, 0.25], ["Hf", "4c", 0, 0.9446, 0.25], ["Sn", "4c", 0, 0.3344, 0.25]], "relaxed_in": "r²SCAN", "starting_structure": "a calculated one from the Alexandria database"}, "values": {"sites": {"Sn": {"isomer_shift_mm_per_s": 1.7, "quadrupole_splitting_mm_per_s": 0.25, "Vzz_1e21_V_per_m2": -2.94, "asymmetry": 0.35, "Vzz_axis": "along b (towards a neighbouring Sc)"}}}, "ground_state": {"method": "r²SCAN", "program": "dft", "energy_above_hull_meV_per_atom": 0, "magnetic_order": "none"}, "notes_on_the_results": {"notes": ["By Löwdin's projections, Sn's valence shell holds 1.41 s and 3.49 p electrons, of which the p orbital along the axis of Vzz holds 1.20 electrons, and the two across it 1.15 each on average. These counts move charge from anions to cations, so they compare only between sites with like neighbours, and to about 0.03 electron. In our tests an imbalance of under 0.2 electron followed the gradient poorly. In a few test crystals an s electron was worth about +3.6 mm/s of shift, and a p electron −0.4."]}, "run_times": {"this_property": ["r²SCAN single point with electric field gradients, 2 runs (8 atoms): 20 s (1,200 k-points) and 32 s (2,080 k-points) on 16 vCPUs (AMD EPYC).", "r²SCAN single point (8 atoms, 480 k-points): 46 s on 4 vCPUs (AMD EPYC).", "Together these used 17 vCPU-minutes."]}}